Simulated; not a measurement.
{"formula": "LaCuOSe", "space_group": "P4/nmm", "property": "the band gap in LAK, TASK, mTASK or HLE17, semilocal stand-ins for a hybrid", "method": {"name": "a meta-GGA made for gaps, starting from the crystal as relaxed in r²SCAN", "program": "VASP 6.6.1", "settings": {"functional": "mTASK"}, "run_in": "mTASK", "in_general": "Each meta-GGA is self-consistent on the ground state's structure and magnetic order, without spin–orbit coupling. Against measured gaps, our mean signed errors for s–p semiconductors and for insulators over 4.5 eV were: TASK +0.1 and −0.5 eV, mTASK +0.4 and +0.5, LAK −0.2 and −2.4, HLE17 −0.3 and −1.7, and r²SCAN −0.6 and −2.5. All were low for oxides with empty d shells, and TASK averaged −0.7 in oxides and fluorides. VASP gives the levels, and our own scripts find the band edges. Any check in GPAW calls Libxc through a wrapper of our own for LAK and HLE17, and makes some of its PAW files afresh."}, "values": {"band_gap_in_mTASK_in_eV": 2.44, "excess_of_the_least_direct_gap_over_the_band_gap_in_mTASK_in_eV": 0}, "structure": {"origin_choice": 2, "cell": {"a": 4.057, "c": 8.815}, "sites": [["La", "2c", 0.25, 0.25, 0.3596], ["Cu", "2a", 0.75, 0.25, 0], ["O", "2b", 0.75, 0.25, 0.5], ["Se", "2c", 0.25, 0.25, 0.8331]], "relaxed_in": "r²SCAN", "starting_structure": "a measured one from the Crystallography Open Database"}, "notes_on_the_results": {"notes": ["Band gap in mTASK, by VASP, on the structure that r²SCAN gave: 2.44 eV, direct, at Γ.", "Band gap in r²SCAN itself, by our DFT code in the ground state: 1.84 eV, direct, at Γ."]}, "run_times": {"this_calculation": ["VASP, mTASK ground state and band-edge search (8 atoms, 64 k-points): 11 min on 16 vCPUs (AMD EPYC)."]}}